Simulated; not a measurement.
{"material": "amorphous SiO₂/largely crystalline HfO₂ with an oxide layer of 75% Ho and 25% Ge", "family": "dipole layers between amorphous silica and largely crystalline hafnia", "design": {"dopant": "Ho", "codopant": "Ge", "share": 25}, "added_cations_1e14_per_cm2": {"Ge": 1.81, "Ho": 5.44}, "method": "Learned potentials made this structure. NEP89 quenched the two films, and PET-MAD relaxed them, and then, with every mass set to 25 u, melted the middle of the stack at 5000 K, held it at 3200 K for 4.5 ps, cooled it to 1400 K in 9 ps and then to 100 K, and relaxed it. r²SCAN in our DFT code at 500 eV (PAW, Γ point, dipole correction) then relaxed it for up to 12 steps, towards 0.12 eV/Å. Atoms tagged 0 stayed where the potentials put them, and those tagged 2 moved as one body. The undoped stacks' and crystalline oxides' values were calculated beforehand in our DFT code, with the same PAW files. A threshold shift is the vacuum step of a blank, which is the same stack with a layer of HfO₂, less this stack's. The learned potential is poor for open 4f shells, so it melted Y in place of Ho, and only the DFT relaxation tells the two apart. There Ho is trivalent, with its 4f electrons held in the core, so their levels are left out of the gap.", "check_against_measurements": "This method missed its check: for six elements, differences between mean shifts were 0.32 V off, where 0.25 was allowed and predicting no change gives 0.44. That supports a large change's direction, and not its size. The other quantities are unchecked. No measured shift was compared for Ge. No measured shift was compared for Ho.", "limits": "There is no silicon channel, gate metal or fixed charge, and the layer was put at the interface by hand. The potentials have no explicit long-range electrostatics. PET-MAD's energies favour large dipoles more than r²SCAN's do, so it probably exaggerates differences between layers. The slab's free faces can set its gap. The melt's height is fixed by an assumed volume for each oxide, which the added thickness mostly repeats.", "note": "This is one small glass. Its step scatters from glass to glass by 0.6 to 1.2 V, depending on the layer, so only the mean of many is a prediction. A state's shares are as our DFT code divides it among the atoms, and another division would give other shares.", "caution": "Some of these results are doubtful; see the notes after them.", "zero_of_the_shifts": "The blank only adds HfO₂ to HfO₂, which should shift nothing, yet its vacuum step lies 0.26 ± 0.05 V from that of the stack with no layer, for an unknown cause. So the zero of these shifts is unsure by about that much, and those from the blank were mostly more negative than the measured ones.", "threshold_shift_of_all_cells_V": {"mean": -0.332, "standard_error": 0.077, "cells": 127, "mean_from_the_stack_with_no_layer": -0.067}, "r2SCAN": {"vacuum_step_hafnia_less_silica_eV": -0.61, "slab_gap_eV": 3.689, "highest_filled_state_shares": {"O": 0.95, "Si": 0.0, "Hf": 0.03, "Ho": 0.01, "Ge": 0.01}, "lowest_empty_state_shares": {"O": 0.51, "Si": 0.0, "Hf": 0.23, "Ho": 0.02, "Ge": 0.23}, "threshold_shift_V": -0.756, "largest_force_left_eV_per_angstrom": 0.088, "dopants": {"Ge": {"effective_coordination_number": 3.89, "oxygen_bond_angstrom": 1.773, "share_of_its_oxygens_on_Si": 0.0, "share_of_its_oxygens_on_Hf": 0.88}, "Ho": {"effective_coordination_number": 4.93, "oxygen_bond_angstrom": 2.246, "share_of_its_oxygens_on_Si": 0.31, "share_of_its_oxygens_on_Hf": 0.69}}, "Si_O_Si_bridges": 43, "oxygens_on_one_Si": 10, "O_O_bonds": 0}, "structure_from_the_learned_potentials": {"cell_angstrom": [10.5, 10.5, 29.0], "elements": "O O O O O Si Si O Si Si Si Si O O O O O O Si O O O Si O Si Si O Si Si O O O O O O Si O O O O Si O O O O Si Si Si O O O Si Si Si O O O O O O O Si O O O Si O O Si Si O O Hf O O O Hf Hf O O O O Hf O O Hf O O Hf O Hf O O O Hf O O O O O Hf Hf O O O O O O O Hf O O O O O O O Hf Hf Hf Hf O O O O O Hf O O Hf Hf O O Hf Hf O O Hf Hf O Hf Hf O O O Ho O O O Ge O Ge Ho Ho O O Ho O O O O O Ho Ho O", "tags": "000111011101001011000011101100111010001100010100101011000010011110001111122112112121112111222211122221122222211211121122211122222212112112111221111111111111111111111", "positions_angstrom": [[0.65, 7.372, 8.53], [7.923, 1.244, 8.759], [8.606, 9.774, 5.746], [1.513, 3.552, 12.94], [2.831, 10.258, 11.023], [8.257, 6.559, 9.751], [7.054, 9.508, 6.188], [7.529, 6.363, 11.201], [8.032, 2.828, 9.116], [7.667, 6.789, 12.794], [3.577, 5.791, 7.121], [3.28, 9.419, 12.36], [9.646, 9.429, 8.053], [1.666, 3.479, 5.194], [8.987, 7.965, 10.023], [0.365, 2.667, 7.292], [10.194, 4.969, 11.72], [1.72, 6.204, 12.935], [6.63, 6.561, 6.924], [2.725, 1.775, 6.815], [2.504, 6.864, 6.521], [7.392, 6.573, 8.368], [0.601, 2.113, 12.812], [2.157, 9.33, 13.532], [5.263, 2.421, 10.369], [6.426, 0.661, 8.496], [5.502, 0.879, 9.825], [10.249, 4.362, 10.23], [10.016, 9.482, 6.485], [9.395, 3.806, 5.421], [9.343, 3.029, 10.034], [9.404, 5.464, 9.407], [4.701, 10.141, 12.764], [0.58, 0.2, 6.302], [5.116, 2.298, 12.001], [1.262, 1.297, 7.305], [8.175, 3.65, 7.734], [7.003, 2.709, 5.495], [6.644, 3.221, 9.943], [3.929, 3.199, 9.8], [0.353, 3.848, 6.145], [1.536, 0.612, 8.734], [5.041, 6.431, 7.212], [0.894, 1.426, 11.338], [3.737, 4.37, 6.375], [3.242, 6.369, 12.363], [5.783, 1.675, 5.804], [3.136, 2.977, 5.81], [6.857, 1.045, 13.565], [4.432, 2.27, 5.077], [4.602, 10.432, 18.119], [7.929, 3.869, 6.147], [2.882, 4.48, 9.837], [1.443, 0.255, 10.347], [6.676, 9.743, 7.761], [6.801, 7.912, 6.019], [5.627, 1.62, 7.438], [6.175, 0.134, 5.362], [4.395, 1.678, 14.405], [0.434, 5.36, 6.762], [0.163, 8.031, 6.069], [10.258, 8.546, 9.245], [0.499, 9.438, 10.354], [8.965, 7.628, 13.449], [3.349, 5.348, 11.106], [0.928, 6.899, 6.975], [2.892, 5.455, 8.552], [7.207, 5.324, 6.037], [5.256, 1.105, 13.214], [0.657, 4.986, 13.017], [1.308, 4.04, 9.899], [4.248, 5.776, 13.473], [8.6, 5.823, 19.663], [1.534, 0.114, 21.91], [10.278, 8.219, 23.92], [6.791, 6.329, 20.331], [7.298, 8.461, 17.675], [3.281, 1.53, 22.394], [4.586, 8.37, 15.919], [2.769, 8.501, 18.231], [6.783, 0.161, 23.865], [9.563, 2.48, 12.998], [10.279, 6.779, 22.397], [4.87, 5.44, 17.639], [9.985, 1.363, 20.256], [8.35, 0.958, 16.724], [5.03, 7.894, 22.107], [1.777, 6.025, 18.299], [0.64, 7.793, 18.237], [7.139, 9.875, 16.216], [5.031, 9.367, 23.495], [8.542, 5.365, 21.911], [3.28, 0.161, 23.867], [8.527, 7.891, 22.109], [2.996, 4.405, 17.485], [3.344, 1.267, 20.112], [8.246, 10.174, 18.544], [6.777, 8.22, 23.923], [5.03, 2.645, 22.103], [6.782, 5.41, 23.866], [5.031, 4.116, 23.494], [9.784, 3.698, 17.591], [1.325, 3.381, 18.234], [10.283, 5.41, 23.87], [3.281, 5.412, 23.868], [3.281, 8.221, 23.921], [8.542, 0.114, 21.911], [1.533, 5.364, 21.911], [10.283, 0.159, 23.868], [9.537, 6.68, 15.397], [0.001, 6.63, 20.201], [8.531, 2.642, 22.108], [3.529, 6.917, 20.351], [9.885, 4.19, 19.591], [10.12, 5.471, 16.832], [1.53, 7.892, 22.11], [9.466, 10.47, 15.152], [1.006, 10.061, 14.987], [3.279, 6.781, 22.396], [6.778, 6.781, 22.397], [1.531, 9.366, 23.496], [5.788, 3.663, 19.398], [2.588, 4.508, 15.633], [10.022, 1.605, 17.575], [5.035, 0.118, 21.91], [10.282, 2.969, 23.918], [8.531, 9.365, 23.496], [6.779, 2.971, 23.92], [1.533, 2.642, 22.107], [1.533, 4.115, 23.496], [1.314, 4.925, 19.877], [3.283, 2.97, 23.92], [5.785, 8.099, 18.801], [4.942, 5.514, 19.735], [6.78, 1.532, 22.395], [6.719, 1.84, 17.631], [7.493, 5.446, 13.679], [8.534, 4.116, 23.495], [5.033, 1.777, 19.058], [6.859, 1.22, 20.278], [6.28, 3.779, 17.238], [10.282, 1.529, 22.394], [5.032, 5.366, 21.909], [7.916, 4.694, 18.082], [0.5, 9.522, 19.025], [7.872, 3.314, 13.951], [5.796, 4.198, 15.312], [4.256, 2.798, 17.486], [1.197, 1.268, 14.032], [3.679, 9.383, 16.987], [8.895, 7.467, 18.442], [8.464, 0.535, 20.051], [7.658, 9.496, 14.154], [3.734, 3.657, 14.155], [0.292, 8.117, 16.135], [7.628, 7.214, 16.008], [1.283, 0.978, 18.934], [2.292, 10.407, 16.451], [10.193, 5.134, 14.27], [8.382, 2.972, 16.038], [3.244, 4.344, 19.744], [6.471, 7.784, 13.312], [4.208, 8.976, 19.92], [5.595, 6.541, 15.051], [3.582, 7.878, 11.934]]}, "structure_after_r2SCAN": {"cell_angstrom": [10.5, 10.5, 29.0], "elements": "O O O O O Si Si O Si Si Si Si O O O O O O Si O O O Si O Si Si O Si Si O O O O O O Si O O O O Si O O O O Si Si Si O O O Si Si Si O O O O O O O Si O O O Si O O Si Si O O Hf O O O Hf Hf O O O O Hf O O Hf O O Hf O Hf O O O Hf O O O O O Hf Hf O O O O O O O Hf O O O O O O O Hf Hf Hf Hf O O O O O Hf O O Hf Hf O O Hf Hf O O Hf Hf O Hf Hf O O O Ho O O O Ge O Ge Ho Ho O O Ho O O O O O Ho Ho O", "tags": "000111011101001011000011101100111010001100010100101011000010011110001111122112112121112111222211122221122222211211121122211122222212112112111221111111111111111111111", "positions_angstrom": [[0.65, 7.372, 8.53], [7.923, 1.244, 8.759], [8.606, 9.774, 5.746], [1.563, 3.392, 12.843], [2.894, 10.073, 10.859], [8.288, 6.492, 9.711], [7.054, 9.508, 6.188], [7.539, 6.189, 11.109], [8.012, 2.825, 9.112], [7.664, 6.513, 12.722], [3.577, 5.791, 7.121], [3.334, 9.23, 12.193], [9.646, 9.429, 8.053], [1.666, 3.479, 5.194], [8.973, 7.916, 10.008], [0.365, 2.667, 7.292], [10.335, 4.941, 11.64], [1.788, 6.07, 12.986], [6.63, 6.561, 6.924], [2.725, 1.775, 6.815], [2.504, 6.864, 6.521], [7.392, 6.573, 8.368], [0.642, 1.969, 12.772], [2.203, 9.203, 13.353], [5.231, 2.374, 10.315], [6.426, 0.661, 8.496], [5.492, 0.831, 9.806], [10.278, 4.32, 10.167], [10.016, 9.482, 6.485], [9.395, 3.806, 5.421], [9.306, 3.029, 10.042], [9.463, 5.441, 9.337], [4.788, 9.917, 12.548], [0.58, 0.2, 6.302], [5.079, 2.194, 11.94], [1.262, 1.297, 7.305], [8.175, 3.65, 7.734], [7.003, 2.709, 5.495], [6.607, 3.192, 9.918], [3.908, 3.116, 9.701], [0.353, 3.848, 6.145], [1.536, 0.612, 8.734], [5.041, 6.431, 7.212], [1.024, 1.322, 11.316], [3.737, 4.37, 6.375], [3.274, 6.2, 12.326], [5.783, 1.675, 5.804], [3.136, 2.977, 5.81], [6.845, 0.854, 13.391], [4.432, 2.27, 5.077], [4.733, 10.02, 17.839], [7.929, 3.869, 6.147], [2.846, 4.382, 9.76], [1.492, 0.162, 10.306], [6.676, 9.743, 7.761], [6.801, 7.912, 6.019], [5.627, 1.62, 7.438], [6.175, 0.134, 5.362], [4.303, 1.372, 14.23], [0.434, 5.36, 6.762], [0.163, 8.031, 6.069], [10.238, 8.525, 9.242], [0.474, 9.404, 10.355], [8.958, 7.356, 13.352], [3.26, 5.151, 11.091], [0.928, 6.899, 6.975], [2.892, 5.455, 8.552], [7.207, 5.324, 6.037], [5.242, 0.889, 13.071], [0.742, 4.832, 12.973], [1.291, 3.912, 9.741], [4.342, 5.561, 13.331], [8.746, 5.378, 19.324], [1.686, -0.351, 21.561], [10.43, 7.754, 23.571], [6.946, 5.888, 19.984], [7.376, 8.083, 17.455], [3.433, 1.066, 22.045], [4.496, 8.012, 15.636], [2.824, 8.182, 18.029], [6.935, -0.304, 23.516], [9.599, 2.322, 12.845], [10.431, 6.314, 22.048], [5.025, 5.064, 17.275], [10.153, 0.947, 19.905], [8.424, 0.569, 16.427], [5.182, 7.429, 21.758], [1.982, 5.63, 17.99], [0.731, 7.366, 18.002], [7.228, 9.441, 15.911], [5.183, 8.902, 23.146], [8.694, 4.9, 21.562], [3.432, -0.304, 23.517], [8.679, 7.426, 21.76], [3.135, 4.008, 17.164], [3.442, 0.812, 19.784], [8.372, 9.796, 18.207], [6.929, 7.755, 23.574], [5.182, 2.18, 21.754], [6.934, 4.945, 23.517], [5.183, 3.652, 23.145], [9.93, 3.322, 17.263], [1.461, 2.981, 17.878], [10.435, 4.945, 23.521], [3.433, 4.947, 23.519], [3.433, 7.756, 23.572], [8.694, -0.351, 21.562], [1.685, 4.899, 21.562], [10.435, -0.306, 23.519], [9.554, 6.409, 15.284], [0.16, 6.188, 19.853], [8.683, 2.177, 21.759], [3.666, 6.494, 20.015], [10.043, 3.75, 19.259], [10.214, 5.231, 16.748], [1.682, 7.427, 21.761], [9.472, 10.148, 14.8], [1.016, 9.83, 14.816], [3.431, 6.316, 22.046], [6.93, 6.316, 22.048], [1.683, 8.902, 23.147], [5.935, 3.271, 19.051], [2.69, 4.218, 15.335], [10.143, 1.207, 17.208], [5.187, -0.347, 21.561], [10.435, 2.505, 23.569], [8.683, 8.9, 23.147], [6.931, 2.506, 23.57], [1.686, 2.177, 21.757], [1.685, 3.651, 23.146], [1.48, 4.49, 19.532], [3.435, 2.505, 23.571], [5.839, 7.659, 18.525], [5.096, 5.135, 19.386], [6.932, 1.067, 22.046], [6.782, 1.398, 17.314], [7.527, 5.13, 13.512], [8.686, 3.651, 23.146], [5.137, 1.391, 18.776], [7.017, 0.8, 19.939], [6.411, 3.339, 16.922], [10.434, 1.064, 22.045], [5.184, 4.902, 21.56], [8.051, 4.233, 17.788], [0.527, 9.099, 18.757], [7.825, 3.017, 13.743], [5.846, 3.782, 15.002], [4.381, 2.395, 17.192], [1.18, 1.122, 14.019], [3.7, 9.05, 16.755], [8.962, 7.109, 18.214], [8.633, 0.124, 19.724], [7.638, 9.263, 13.849], [3.831, 3.4, 13.856], [0.32, 7.852, 15.928], [7.62, 6.738, 15.902], [1.412, 0.501, 18.548], [2.286, 10.128, 16.333], [10.241, 4.878, 14.198], [8.413, 2.612, 15.773], [3.408, 3.918, 19.399], [6.468, 7.489, 13.257], [4.312, 8.582, 19.652], [5.599, 6.194, 15.0], [3.601, 7.679, 11.798]]}, "notes_on_the_results": {"known_limit": "Where our DFT code holds a lanthanide's 4f shell in the core, it uses pslibrary's PAW files with an added f projector. That projector was set by agreement with VASP, so a repeat in VASP isn't wholly independent. "}, "run_times": ["melt and quench of 2 cells with the learned potential PET-MAD, 64 runs (165 atoms): 2,125 to 6,753 s each on 4 vCPUs (AMD EPYC, Intel Xeon).", "r²SCAN relaxation in our DFT code, 128 runs (165 atoms): 125 to 867 s each on 16 vCPUs (AMD EPYC, Intel Xeon).", "HSE06 single point in our DFT code, 4 runs (165 atoms): 452 to 1,089 s each on 16 vCPUs (AMD EPYC, Intel Xeon)."]}